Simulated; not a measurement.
{"formula": "In3AlN4", "space_group": "Cm", "property": "barrier to an ion's migration", "of": {"ion": "Al", "charge": 3, "mechanism": "vacancy", "path": "the easiest"}, "method": {"name": "r²SCAN in a supercell, on paths from nudged elastic bands in the learned potential PET-MAD", "program": "The DFT code, with UPET 0.3.1 and ASE 3.30 for the paths", "known_error": "Ions with a charge of over 2, whose supercells err more, weren't tested against measurements, but plain r²SCAN missed 15 measured barriers of other vacancies by 0.12 eV on average."}, "structure": {"cell": {"a": 12.596, "b": 3.421, "c": 5.952, "beta": 117.86}, "sites": [["In", "2a", 0, 0, 0], ["In", "2a", 0.2424, 0, 0.9055], ["In", "2a", 0.4867, 0, 0.4897], ["Al", "2a", 0.7442, 0, 0.4169], ["N", "2a", 0.1964, 0, 0.2227], ["N", "2a", 0.4326, 0, 0.0973], ["N", "2a", 0.6818, 0, 0.6555], ["N", "2a", 0.9157, 0, 0.5901]], "relaxed_in": "r²SCAN", "starting_structure": "an ordered model of a disordered alloy, made by putting other elements into a structure from the Materials Project or the Crystallography Open Database and relaxing it with the learned potential PET-OMat"}, "values": {"barrier_eV": null}, "ground_state": {"method": "r²SCAN", "program": "dft", "energy_above_hull_meV_per_atom": 69, "magnetic_order": "none"}, "notes_on_the_results": {"notes": ["No barrier is given, since with the charge of Al as a simple ion, the saddle's supercell has a filled level that is no lower than the bottom of the crystal's conduction band, so the vacancy wouldn't keep that charge in r²SCAN.", "The search ran in the learned potential PET-MAD, in a supercell of 64 atoms that repeats every 9.1 Å, with the crystal's lattice held. The vacancy is made by removing Al³⁺, against a uniform background charge. A real vacancy may take a lower charge than that.", "Energies are counted from the vacancy's lowest form, and the potential's values, with the same correction for the cell's size, are in brackets. Those come from structures that the potential relaxed and DFT didn't. The hop calculated in r²SCAN is one of 3.42 Å along b, with its saddle at 2.65 eV (2.61).", "The potential's own energies, on structures that it relaxed and DFT didn't, give 2.61 eV. Taken as they stand, DFT's give a path along b at 2.65 eV, which includes +0.23 eV for the cell's size, from structures that the potential relaxed and DFT didn't. That figure fails a check, so it may be far off, and doesn't count as a value.", "In the supercell the potential has 2.38 eV for the saddle that limits its own easiest path, and on the same structures, with no atom moved, a second potential, PET-OMat, has 1.84 eV.", "The remaining notes are on the crystal's structure and ground state.", "At its size, the gap in r²SCAN is typically 20 to 40% too narrow, by our tests, and can be under half the real one."]}, "run_times": {"this_property": ["The learned potential PET-MAD, relaxations and nudged elastic bands for a vacancy's hops (63 atoms, at least 1 path, minima and saddles relaxed again with 319 atoms): 11 min on 16 vCPUs (AMD EPYC).", "The learned potential PET-MAD, finite-difference Hessian to precondition DFT's steps, 2 runs (63 atoms): 38 to 39 s each on 4 vCPUs (AMD EPYC).", "r²SCAN single point, 5 runs (63 atoms, 9 k-points, charged cell): 13 to 34 s each on 16 vCPUs, summing to 95 s.", "Together these used 3.4 vCPU-hours."]}}